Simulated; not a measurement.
{"formula": "SrSnB2S6", "space_group": "R-3", "property": "electronic permittivity and Born charges", "method": {"name": "HSE06 perturbation theory, with the ions held, on the structure from r²SCAN", "program": "dft", "known_error": "In our tests of HSE06 on 19 crystals without moments, the electronic permittivity was typically 2% from the measured one, and at worst 35% too low."}, "notes": ["The indices and the reflectance, at normal incidence, hold well below the gap and above the vibrations, and the polarisability is by Clausius and Mossotti's relation. A single permittivity is a mean over directions, and the single index and the reflectance follow from the mean electronic permittivity. The principal indices are listed lowest first, and the birefringence is their spread.", "Tensors have x along a and y in the plane of a and b, and a Born tensor is that of the atom at its site's listed position, with a row for each direction of the field.", "The structure's stability wasn't tested in HSE06.", "The values leave out spin–orbit coupling.", "The remaining notes are on the crystal's structure and ground state.", "The gap in r²SCAN is typically 20 to 30% too narrow, by our tests."], "caution": "Some of these results are doubtful; see the notes after them.", "values": {"electronic_permittivity": 5.39, "refractive_index": 2.32, "principal_refractive_indices": [1.98, 2.476, 2.476], "birefringence": 0.496, "reflectance_below_the_gap": 0.158, "electronic_polarisability_Å3_per_formula_unit": 32.1, "electronic_permittivity_tensor": [[6.13, 0, 0], [0, 6.13, 0], [0, 0, 3.92]], "born_charges_e": [{"site": "Sr", "mean": 2.91, "tensor": [[2.56, 0.04, 0], [-0.04, 2.56, 0], [0, 0, 3.61]]}, {"site": "Sn", "mean": 4.45, "tensor": [[5.13, -0.92, 0], [0.92, 5.13, 0], [0, 0, 3.09]]}, {"site": "B", "mean": 1.7, "tensor": [[2.67, 0.68, 0], [-0.68, 2.67, 0], [0, 0, -0.25]]}, {"site": "S", "mean": -1.79, "tensor": [[-1.79, 0.48, 0.54], [0.64, -2.55, 0.35], [0.35, 0.14, -1.03]]}]}, "structure": {"cell": {"a": 6.119, "c": 20.93}, "sites": [["Sr", "3a", 0, 0, 0], ["Sn", "3b", 0, 0, 0.5], ["B", "6c", 0, 0, 0.2339], ["S", "18f", 0.019, 0.3045, 0.2393]], "relaxed_in": "r²SCAN", "starting_structure": "a calculated one from the Open Quantum Materials Database"}, "ground_state": {"method": "r²SCAN", "program": "dft", "energy_above_hull_meV_per_atom": 85, "magnetic_order": "none"}, "notes_on_the_results": {"notes": ["Those differ slightly, which adds to the error of any difference between the runs, and can by itself fail a check.", "The field's k-mesh was a little too coarse. So HSE06's response is corrected by two thirds of the change that r²SCAN shows from that mesh to a converged one, since HSE06's electronic permittivity changed by about that share in our tests. Uncorrected, the mean electronic permittivity is 5.25.", "Where the gap without exact exchange is narrow or closed, as it is here, HSE06's electronic permittivity can be far off."]}, "run_times": {"this_property": ["HSE06 single point (10 atoms, 25 k-points): 7 s on 16 vCPUs (Intel Xeon).", "HSE06 DFPT permittivity and Born charges with their ground state (10 atoms, 25 k-points): 25 min on 16 vCPUs (AMD EPYC).", "r²SCAN DFPT permittivity and Born charges with their ground state (10 atoms, 25 k-points): 64 s on 4 vCPUs (Intel Xeon).", "r²SCAN DFPT permittivity and Born charges with their ground state (10 atoms, 81 k-points, further k-points of its own for the field's response): 38 s on 16 vCPUs (Intel Xeon).", "Together these used 6.9 vCPU-hours."]}}